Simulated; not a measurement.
{"formula": "Na3BP2", "space_group": "P2_1/c", "property": "elastic stiffness", "method": {"name": "r²SCAN, from the stresses under strains of about 1% with the atoms relaxed, at 0 K", "program": "dft", "known_error": "In our tests of r²SCAN on semiconductors and insulators without moments, the bulk modulus was typically 6% from the measured one (167 crystals), and the shear modulus 4%, mostly too high (57)."}, "notes": ["The constants are the independent ones, in Voigt's notation, with x along a and y in the plane of a and b.", "The first three moduli are a polycrystal's, as Hill's means of Reuss's and Voigt's bounds, and they give the sound speeds and the Debye temperature. The hydrostatic bulk modulus is a single crystal's, in the limit of zero pressure. The minimum conductivity is Cahill's estimate of what vibrations alone would carry in the same solid fully disordered, at high temperature, and isn't the crystal's.", "An elastically stable crystal can still have unstable vibrations.", "The remaining notes are on the crystal's structure and ground state.", "The gap in r²SCAN is typically 20 to 30% too narrow, by our tests."], "values": {"bulk_modulus_GPa": 26.2, "shear_modulus_GPa": 10.4, "young_modulus_GPa": 27.5, "poisson_ratio": 0.33, "elastically_stable": true, "elastic_constants_GPa": {"C11": 39.1, "C12": 25.5, "C13": 18.2, "C22": 36.5, "C23": 13.6, "C33": 46.5, "C44": 9.5, "C55": 8.9, "C66": 16.7, "C15": 1.0, "C25": 2.9, "C35": -3.0, "C46": 3.1}, "density_g_per_cm3": 1.72, "hydrostatic_bulk_modulus_GPa": 26.0, "bulk_modulus_bounds_GPa": [26.0, 26.3], "shear_modulus_bounds_GPa": [9.4, 11.3], "universal_anisotropy_index": 1.0, "bulk_over_shear_modulus": 2.52, "young_moduli_along_x_y_z_GPa": [19.5, 19.1, 36.3], "linear_compressibilities_along_x_y_z_per_TPa": [8.7, 16.6, 13.1], "longitudinal_sound_speed_km_per_s": 4.82, "transverse_sound_speed_km_per_s": 2.46, "mean_sound_speed_km_per_s": 2.75, "debye_temperature_K": 289, "minimum_lattice_thermal_conductivity_W_per_m_K": 0.67}, "measured": ["Measured: density 1.696 g/cm³ (monoclinic, single crystal, X-ray density)."], "structure": {"cell": {"a": 6.97, "b": 9.227, "c": 9.112, "beta": 110.91}, "sites": [["Na", "4e", 0.2226, 0.0258, 0.3898], ["Na", "4e", 0.2417, 0.0676, 0.9761], ["Na", "4e", 0.2628, 0.7144, 0.1823], ["B", "4e", 0.226, 0.1715, 0.6821], ["P", "4e", 0.002, 0.7241, 0.3644], ["P", "4e", 0.4475, 0.0605, 0.732]], "relaxed_in": "r²SCAN", "starting_structure": "a measured one from the Crystallography Open Database"}, "ground_state": {"method": "r²SCAN", "program": "dft", "energy_above_hull_meV_per_atom": 6, "magnetic_order": "none"}, "notes_on_the_results": {"notes": ["The remaining notes are on the crystal's structure and ground state.", "An estimate puts this formula's other structure higher. It rests on a stored DFT result in the DFT code's r²SCAN+rVV10, shifted by a fit to the scale of the DFT code's r²SCAN. Only the shift depends on a structure that a learned potential relaxed."]}, "run_times": {"this_property": ["r²SCAN relaxation in a fixed cell for the elastic constants, 9 runs (24 atoms, 40 k-points): from 10 s (1 step) to 27 s (4 steps) on 16 vCPUs (AMD EPYC), summing to 2.8 min."]}}